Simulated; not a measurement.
{"subject": "Diffusion of W in place of Ti, with one Ti vacancy, along the (113) twin boundary of TiSi2 (C54)", "series": ["Vacancies, alone or with a guest, diffusing along the (113) twin boundary of TiSi2 (C54), in which the moving element changes", "Diffusion of W in place of Ti, with one Ti vacancy, along grain boundaries of TiSi2 (C54), in which the boundary changes"], "method": "Plane-wave PAW r²SCAN, at a cutoff of 360 eV, with no spin–orbit coupling, zero-point energy, tunnelling or entropy. The periodic cell has 144 sites and one defect, 8.3 Å from its images. Its size is fixed, as are the atoms at its second boundary, 14.3 Å away. The perfect crystal's cell has 96 sites, and meshes that are about as dense. A learned potential proposed the defect's forms and the hops between them, some of several atoms at once, within about 4.5 Å of the boundary. An optimiser of ours then relaxed on r²SCAN's forces the forms that might be lowest, and the forms and saddles of the lowest routes, aiming at 0.03 eV/Å, on 5 k-points and with a Gaussian smearing of 0.25 eV. Those runs had no spin. It passed by those of the host's hops that the potential, corrected by the case's DFT results, put about 0.3 eV or more under their route's top. Hops in which atoms pass from site to site in a ring round the cell, or that take an antisite about half its width from the rest of the defect, were left out. Each relaxed hop was traced from end to end, in steps that move no atom by more than about 1 Å, so a short one may have no points but its ends and its top. No frequencies were calculated. Each energy is a single point on 28 k-points, with a search for lower electronic states, extrapolated from a smearing of 0.15 eV. There the program solves a few k-points and interpolates to the rest, and the search's trials take a coarser mesh. The other methods are such single points on r²SCAN's deciding structures, on 28 k-points, scaled to their own volume of TiSi2: PBEsol (330 eV, lengths × 0.996) and RPBE (330 eV, lengths × 1.0114). Lengths, charges and moments are r²SCAN's. A route is a chain of hops that carries W on without end, at least partly along the named direction, and its migration barrier is its highest point over that defect's lowest form. A guest and its vacancy or extra atom travel together, within about half the cell's width, so routes on which they part are left out. The perfect crystal's search was also given the hops of a route that a separate search of ours had found. Of the host's atoms only Ti was sent from site to site, so forms and routes with antisites weren't sought, though any that turned up count. They could raise or lower the barrier. Each migration barrier counts from the lowest state in its own cell, so where the boundary binds the mover it can have a higher one than the crystal and still carry more.", "known_errors": "In random cases without a gap, a second search, twice as hard and on another potential, changed the easiest direction's value by 0.03 eV on average (2% of the mean value), and by over 0.1 eV in 4 of 32, and the other direction's by 0.02 eV on average (1% of the mean value), and by over 0.1 eV in 3 of 32. In tests, mostly of metals' grain boundaries, a new search in a cell of about twice the area changed the easiest direction's value by 0.15 eV on average (8% of the mean value), and by over 0.1 eV in 7 of 12, and the other direction's by 0.13 eV on average (6% of the mean value), and by over 0.1 eV in 3 of 11. One ordered boundary or interface at 0 K isn't a real one, which is more disordered and has many routes. ", "lab_check": "Too few measurements could be compared to pass or fail our migration barriers in conducting compounds. The mean error of r²SCAN was 1.56 eV for 3 loosely measured activation energies of guests in films of TiN (205% of their size, with all of ours too high). Such measurements disagree widely, and a film may have open gaps between its grains.", "clean_boundary": {"method": "r²SCAN", "crystal": "C54", "disorientation_deg": 68.98, "energy_J_m2": 1.369, "excess_volume_A": 0.21, "roomiest_hole_radius_A": 2.13, "roomiest_hole_radius_in_the_bulk_A": 1.74, "repeat_in_coincidence_cells": 1, "found_by": "A search of 7,218 trials on interatomic potentials, ranked by the learned PET-MAD, varied the grains' slide, the boundary's number of atoms and its repeat, at the crystal's composition. r²SCAN relaxed the lowest candidates, and this is the lowest of those that ended soundly, or the simplest that ties with it. Another form lies within 3% of its energy."}, "doubts": ["At the boundary a lone Ti vacancy's lowest route passes through antisites in r²SCAN. Those weren't sought systematically beside the guest, so the guest's barrier may be too high, and its values don't compare with that vacancy's.", "Some of these results are doubtful; see the notes after them."], "in_the_perfect_crystal": [{"defect": "W in place of Ti, with one Ti vacancy", "searched": {"PET-MAD": {"starts": 30, "forms": 33, "paths": 96}, "r²SCAN": {"forms": 15, "paths": 10, "further_tops_looked_at": 3}}, "forms": [{"form": "A", "W": {"neighbours_A": {"Si": [2.53, 2.55, 2.55, 2.57, 2.71, 2.73, 2.73, 2.74, 2.75, 2.77], "Ti": [3.16, 3.16, 3.19]}, "next_atom_beyond_those_A": 4.15, "Voronoi_volume_A3": 14.0, "from_the_nearest_Ti_site_A": 0.04, "Bader_charge_e": 0.13}, "emptiest_Ti_site_before_it_was_emptied": {"neighbours_A": {"Si": [2.55, 2.55, 2.55, 2.55, 2.74, 2.74, 2.74, 2.74, 2.78, 2.78], "Ti": [3.19, 3.19, 3.19, 3.19]}, "next_atom_beyond_those_A": 4.18, "Voronoi_volume_A3": 14.0}, "nearest_atom_to_that_site_now_A": 2.39, "W_to_that_A": 3.24, "over_the_lowest_form_eV": {"r²SCAN": 0.0}}, {"form": "B", "W": {"neighbours_A": {"Si": [2.55, 2.56, 2.56, 2.62, 2.72, 2.75, 2.75, 2.75, 2.76, 2.78], "Ti": [3.17, 3.18, 3.19, 3.19]}, "next_atom_beyond_those_A": 4.16, "Voronoi_volume_A3": 14.2, "from_the_nearest_Ti_site_A": 0.01, "Bader_charge_e": 0.14}, "emptiest_Ti_site_before_it_was_emptied": {"neighbours_A": {"Si": [2.55, 2.55, 2.55, 2.55, 2.74, 2.74, 2.74, 2.74, 2.78, 2.78], "Ti": [3.19, 3.19, 3.19, 3.19]}, "next_atom_beyond_those_A": 4.18, "Voronoi_volume_A3": 14.0}, "nearest_atom_to_that_site_now_A": 2.41, "W_to_that_A": 4.87, "over_the_lowest_form_eV": {"r²SCAN": 0.08}}, {"form": "C", "W": {"neighbours_A": {"Si": [2.49, 2.5, 2.55, 2.65, 2.66, 2.69, 2.7, 2.71, 2.75]}, "next_atom_beyond_those_A": 3.08, "Voronoi_volume_A3": 14.9, "from_the_nearest_Ti_site_A": 0.14, "Bader_charge_e": 0.13}, "antisites": ["Si on Ti, 2.7 Å from the empty site"], "element_of_the_empty_site": "Si", "emptiest_Ti_site_before_it_was_emptied": {"neighbours_A": {"Si": [2.55, 2.55, 2.55, 2.55, 2.74, 2.74, 2.74, 2.74, 2.78, 2.78], "Ti": [3.19, 3.19, 3.19, 3.19]}, "next_atom_beyond_those_A": 4.18, "Voronoi_volume_A3": 14.0}, "nearest_atom_to_that_site_now_A": 0.37, "W_to_that_A": 3.3, "host_atoms_well_off_their_sites": 1, "over_the_lowest_form_eV": {"r²SCAN": 2.38}}, {"form": "D", "W": {"neighbours_A": {"Si": [2.43, 2.44, 2.47, 2.57, 2.6, 2.71]}, "next_atom_beyond_those_A": 3.15, "Voronoi_volume_A3": 15.8, "from_the_nearest_Ti_site_A": 1.85, "Bader_charge_e": 0.05}, "antisites": ["Si on Ti, 3.2 Å from the empty site"], "atoms_between_sites": ["W"], "element_of_the_empty_site": "Ti", "emptiest_Ti_site_before_it_was_emptied": {"neighbours_A": {"Si": [2.55, 2.55, 2.55, 2.55, 2.74, 2.74, 2.74, 2.74, 2.78, 2.78], "Ti": [3.19, 3.19, 3.19, 3.19]}, "next_atom_beyond_those_A": 4.18, "Voronoi_volume_A3": 14.0}, "nearest_atom_to_that_site_now_A": 2.19, "W_to_that_A": 2.35, "host_atoms_well_off_their_sites": 1, "over_the_lowest_form_eV": {"r²SCAN": 3.95}}, {"form": "E", "W": {"neighbours_A": {"Si": [2.46, 2.49, 2.55, 2.55, 2.56, 2.69, 2.95]}, "next_atom_beyond_those_A": 3.32, "Voronoi_volume_A3": 17.1, "from_the_nearest_Ti_site_A": 1.86, "Bader_charge_e": 0.11}, "antisites": ["Si on Ti, 3.2 Å from the empty site"], "atoms_between_sites": ["W"], "element_of_the_empty_site": "Ti", "emptiest_Ti_site_before_it_was_emptied": {"neighbours_A": {"Si": [2.55, 2.55, 2.55, 2.55, 2.74, 2.74, 2.74, 2.74, 2.78, 2.78], "Ti": [3.19, 3.19, 3.19, 3.19]}, "next_atom_beyond_those_A": 4.18, "Voronoi_volume_A3": 14.0}, "nearest_atom_to_that_site_now_A": 0.6, "W_to_that_A": 2.07, "host_atoms_well_off_their_sites": 1, "over_the_lowest_form_eV": {"r²SCAN": 4.39}}], "main_hops": [{"hop": 1, "between_forms": ["C", "E"], "atoms_that_move_A": [["W", 1.98]], "W_at_the_top": {"neighbours_A": {"Si": [2.44, 2.53, 2.53, 2.58, 2.72, 2.74, 2.98, 3.02]}, "next_atom_beyond_those_A": 3.24, "Voronoi_volume_A3": 17.2, "Bader_charge_e": 0.18}, "top_over_its_two_ends_eV": {"r²SCAN": [2.59, 0.58]}, "top_over_the_lowest_form_eV": {"r²SCAN": 4.97}}, {"hop": 2, "between_forms": ["E", "D"], "atoms_that_move_A": [["Si", 2.6], ["Si", 2.33]], "Si_at_the_top": {"neighbours_A": {"Si": [2.27, 2.31, 2.45, 2.62], "W": [2.5]}, "next_atom_beyond_those_A": 2.96, "Voronoi_volume_A3": 16.0, "Bader_charge_e": -0.13}, "top_over_its_two_ends_eV": {"r²SCAN": [0.83, 1.27]}, "top_over_the_lowest_form_eV": {"r²SCAN": 5.22}}], "lowest_route_in_any_direction": {"hops_in_a_repeat": 16, "repeat_A": 4.75, "highest_hop": 2, "migration_barrier_eV": {"r²SCAN": 5.22, "PBEsol": 5.26, "RPBE": 4.79}}}], "at_the_boundary": [{"defect": "W in place of Ti, with one Ti vacancy", "searched": {"PET-MAD": {"starts": 126, "forms": 238, "paths": 1356}, "r²SCAN": {"forms": 91, "paths": 44, "further_tops_looked_at": 58}}, "forms": [{"form": "A", "W": {"height_A": 2.94, "neighbours_A": {"Si": [2.46, 2.54, 2.56, 2.6, 2.67, 2.7, 2.72, 2.73, 2.74, 2.83], "Ti": [3.16, 3.19, 3.22]}, "next_atom_beyond_those_A": 4.1, "Voronoi_volume_A3": 13.9, "from_the_nearest_Ti_site_A": 0.06}, "emptiest_Ti_site_before_it_was_emptied": {"height_A": 1.2, "neighbours_A": {"Si": [2.51, 2.51, 2.54, 2.63, 2.64, 2.65, 2.68, 2.86]}, "next_atom_beyond_those_A": 3.15, "Voronoi_volume_A3": 15.1}, "nearest_atom_to_that_site_now_A": 1.66, "W_to_that_A": 3.24, "host_atoms_well_off_their_sites": 1, "over_the_lowest_form_eV": {"r²SCAN": 0.0}}, {"form": "B", "W": {"height_A": 1.31, "neighbours_A": {"Si": [2.45, 2.48, 2.48, 2.52, 2.56, 2.59, 2.68, 2.84], "Ti": [3.06]}, "next_atom_beyond_those_A": 3.09, "Voronoi_volume_A3": 14.3, "from_the_nearest_Ti_site_A": 0.11, "Bader_charge_e": -0.04}, "emptiest_Ti_site_before_it_was_emptied": {"height_A": 1.2, "neighbours_A": {"Si": [2.51, 2.51, 2.54, 2.63, 2.64, 2.65, 2.68, 2.86]}, "next_atom_beyond_those_A": 3.15, "Voronoi_volume_A3": 15.1}, "nearest_atom_to_that_site_now_A": 1.52, "W_to_that_A": 4.74, "host_atoms_well_off_their_sites": 1, "over_the_lowest_form_eV": {"r²SCAN": 0.02}}, {"form": "C", "W": {"height_A": 3.56, "neighbours_A": {"Si": [2.5, 2.53, 2.53, 2.57, 2.71, 2.72, 2.73, 2.77, 2.79, 2.81]}, "next_atom_beyond_those_A": 3.13, "Voronoi_volume_A3": 14.0, "from_the_nearest_Ti_site_A": 0.06, "Bader_charge_e": 0.11}, "emptiest_Ti_site_before_it_was_emptied": {"height_A": 1.2, "neighbours_A": {"Si": [2.51, 2.51, 2.54, 2.63, 2.64, 2.65, 2.68, 2.86]}, "next_atom_beyond_those_A": 3.15, "Voronoi_volume_A3": 15.1}, "nearest_atom_to_that_site_now_A": 1.7, "W_to_that_A": 4.79, "host_atoms_well_off_their_sites": 1, "over_the_lowest_form_eV": {"r²SCAN": 0.08}}, {"form": "D", "W": {"height_A": 1.32, "neighbours_A": {"Si": [2.47, 2.5, 2.52, 2.54, 2.6, 2.6, 2.71, 2.77, 2.86], "Ti": [3.09]}, "next_atom_beyond_those_A": 3.11, "Voronoi_volume_A3": 14.1, "from_the_nearest_Ti_site_A": 0.12, "Bader_charge_e": 0.0}, "emptiest_Ti_site_before_it_was_emptied": {"height_A": 0.5, "neighbours_A": {"Si": [2.56, 2.58, 2.63, 2.65, 2.66, 2.7, 2.73, 2.8, 2.91, 2.96]}, "next_atom_beyond_those_A": 3.24, "Voronoi_volume_A3": 15.3}, "nearest_atom_to_that_site_now_A": 2.36, "W_to_that_A": 4.53, "over_the_lowest_form_eV": {"r²SCAN": 0.73}}, {"form": "E", "W": {"height_A": 1.39, "neighbours_A": {"Si": [2.45, 2.47, 2.5, 2.5, 2.52, 2.53, 2.56]}, "next_atom_beyond_those_A": 3.03, "Voronoi_volume_A3": 14.8, "from_the_nearest_Ti_site_A": 0.22, "Bader_charge_e": -0.1}, "emptiest_Ti_site_before_it_was_emptied": {"height_A": 1.2, "neighbours_A": {"Si": [2.51, 2.51, 2.54, 2.63, 2.64, 2.65, 2.68, 2.86]}, "next_atom_beyond_those_A": 3.15, "Voronoi_volume_A3": 15.1}, "nearest_atom_to_that_site_now_A": 1.46, "W_to_that_A": 4.71, "host_atoms_well_off_their_sites": 2, "over_the_lowest_form_eV": {"r²SCAN": 1.38}}, {"form": "F", "W": {"height_A": 1.75, "neighbours_A": {"Si": [2.51, 2.53, 2.59, 2.61, 2.65, 2.68, 2.93], "Ti": [2.64, 2.66, 2.87]}, "next_atom_beyond_those_A": 3.19, "Voronoi_volume_A3": 14.6, "from_the_nearest_Ti_site_A": 2.45, "Bader_charge_e": 0.0}, "antisites": ["W on Si, 2.9 Å from the empty site"], "atoms_between_sites": ["Si", "Si", "Si", "Si"], "element_of_the_empty_site": "Ti", "emptiest_Ti_site_before_it_was_emptied": {"height_A": 1.2, "neighbours_A": {"Si": [2.51, 2.51, 2.54, 2.63, 2.64, 2.65, 2.68, 2.86]}, "next_atom_beyond_those_A": 3.15, "Voronoi_volume_A3": 15.1}, "nearest_atom_to_that_site_now_A": 1.33, "W_to_that_A": 2.95, "host_atoms_well_off_their_sites": 3, "over_the_lowest_form_eV": {"r²SCAN": 1.97}}, {"form": "G", "W": {"height_A": 0.88, "neighbours_A": {"Si": [2.43, 2.44, 2.48, 2.57, 2.59, 2.68, 2.73, 2.77], "Ti": [2.84]}, "next_atom_beyond_those_A": 3.27, "Voronoi_volume_A3": 14.6, "from_the_nearest_Ti_site_A": 2.21, "Bader_charge_e": 0.04}, "emptiest_Ti_site_before_it_was_emptied": {"height_A": 0.5, "neighbours_A": {"Si": [2.56, 2.58, 2.63, 2.65, 2.66, 2.7, 2.73, 2.8, 2.91, 2.96]}, "next_atom_beyond_those_A": 3.24, "Voronoi_volume_A3": 15.3}, "nearest_atom_to_that_site_now_A": 2.06, "W_to_that_A": 2.66, "host_atoms_well_off_their_sites": 4, "over_the_lowest_form_eV": {"r²SCAN": 2.38}}], "main_hops": [{"hop": 1, "between_forms": ["E", "F"], "atoms_that_move_A": [["W", 2.41], ["Si", 1.1]], "W_at_the_top": {"height_A": 1.61, "neighbours_A": {"Si": [2.43, 2.45, 2.54, 2.57, 2.69, 2.81, 2.98], "Ti": [2.63, 2.76]}, "next_atom_beyond_those_A": 3.23, "Voronoi_volume_A3": 15.6}, "top_over_its_two_ends_eV": {"r²SCAN": [1.78, 1.19]}, "top_over_the_lowest_form_eV": {"r²SCAN": 3.16}}, {"hop": 2, "between_forms": ["G", "D"], "atoms_that_move_A": [["W", 2.21], ["Si", 1.36], ["Si", 1.35], ["Si", 1.01], ["Si", 1.01], ["Si", 0.99], ["Si", 0.96]], "W_at_the_top": {"height_A": 1.16, "neighbours_A": {"Si": [2.4, 2.5, 2.54, 2.56, 2.58, 2.63, 2.65], "Ti": [2.86]}, "next_atom_beyond_those_A": 3.16, "Voronoi_volume_A3": 15.7}, "top_over_its_two_ends_eV": {"r²SCAN": [1.26, 2.91]}, "top_over_the_lowest_form_eV": {"r²SCAN": 3.64}}], "lowest_route_along_[1-10]": {"hops_in_a_repeat": 10, "repeat_A": {"[1-10]": 4.76, "normal to [1-10]": 0.0}, "highest_hop": 1, "migration_barrier_eV": {"r²SCAN": 3.16, "PBEsol": 3.3, "RPBE": 3.02}}, "lowest_route_along_the_normal_to_[1-10]": {"hops_in_a_repeat": 20, "repeat_A": {"[1-10]": 1.16, "normal to [1-10]": 7.52}, "highest_hop": 2, "migration_barrier_eV": {"r²SCAN": 3.64, "PBEsol": 4.14, "RPBE": 3.57}}}], "result": {"in the perfect crystal": {"migration_barrier_eV": {"r²SCAN": 5.22, "PBEsol": 5.26, "RPBE": 4.79}}, "along [1-10]": {"migration_barrier_eV": {"r²SCAN": 3.16, "PBEsol": 3.3, "RPBE": 3.02}}, "along the normal to [1-10]": {"migration_barrier_eV": {"r²SCAN": 3.64, "PBEsol": 4.14, "RPBE": 3.57}}, "segregation_energy_eV_negative_if_bound": {"r²SCAN": -1.45, "PBEsol": -1.49, "RPBE": -1.32}, "easiest_top_over_the_lowest_state_in_the_perfect_crystal_eV": {"r²SCAN": 1.71, "PBEsol": 1.81, "RPBE": 1.7}, "easiest_direction_less_the_perfect_crystal_eV": {"r²SCAN": -2.06, "PBEsol": -1.96, "RPBE": -1.77}, "agreement": "The methods agree on the sign. In r²SCAN, PBEsol and RPBE the migration barrier is lower along the boundary. They span 0.29 eV, or 14% of the largest.", "with_the_segregation_energy_counted": {"about": "That difference plus the segregation energy is the change in the activation energy of the flux that this defect carries, while it's dilute and in equilibrium with the perfect crystal. A strongly bound one soon fills its sites, and then gains less. Another defect may carry more.", "easiest_direction_less_the_perfect_crystal_eV": {"r²SCAN": -3.51, "PBEsol": -3.45, "RPBE": -3.09}, "agreement": "The methods agree on the sign. In r²SCAN, PBEsol and RPBE that flux has a lower activation energy along the boundary. They span 0.42 eV, or 12% of the largest."}, "log10_rates": {"about": "The common logarithm of (kT/h) exp(−E/kT), per second, with that migration barrier as E. The prefactor is assumed, and entropies and correlation are left out, so it may be off by a few powers of ten. It's for a defect that is already there.", "at_100_C": {"easiest direction": {"r²SCAN": -29.8, "PBEsol": -31.7, "RPBE": -27.9, "spread": 3.8}, "perfect crystal": {"r²SCAN": -57.6, "PBEsol": -58.2, "RPBE": -51.8, "spread": 6.4}}, "at_400_C": {"easiest direction": {"r²SCAN": -10.5, "PBEsol": -11.6, "RPBE": -9.5, "spread": 2.1}, "perfect crystal": {"r²SCAN": -25.9, "PBEsol": -26.2, "RPBE": -22.7, "spread": 3.5}}}}, "structures": {"of": "W in place of Ti, with one Ti vacancy, at the boundary, relaxed in r²SCAN", "cell_A": [[9.5151, 0.0, 0.0], [3.6002, 7.5218, 0.0], [0.0, 0.0, 28.5201]], "boundary_at_z_A": 14.26, "symbols": "Si Si Si Si Si Si Si Si Si Si Si Si Ti Ti Ti Ti Ti Ti Ti Ti Si Si Si Si Si Si Si Si Si Si Si Si Si Si Si Si Si Si Si Si Si Si Si Si Si Si Si Si Si Si Si Si Si Si Si Si Si Si Si Si Si Si Si Si Si Si Si Si Si Si Si Si Si Si Si Si Si Si Si Si Si Si Si Si Si Si Si Si Si Si Si Si Si Si Si Si Si Si Si Si Si Si Si Si Ti Ti Ti Ti Ti Ti Ti Ti Ti Ti Ti Ti Ti Ti Ti Ti Ti Ti Ti Ti Ti Ti Ti Ti Ti Ti Ti Ti Ti Ti Ti Ti Ti Ti Ti Ti Ti Ti W", "lowest_form_A": [[0.09, 6.03, 0.62], [2.33, 2.71, 0.8], [2.41, 7.12, 0.99], [1.09, 3.11, 26.73], [-0.12, 5.99, 26.88], [1.19, 0.91, 28.02], [4.85, 6.03, 0.62], [7.09, 2.71, 0.8], [7.17, 7.12, 0.99], [5.85, 3.11, 26.73], [4.64, 5.99, 26.88], [5.94, 0.91, 28.02], [-0.02, 3.61, 1.32], [1.09, 0.76, 1.96], [3.6, 1.86, 27.32], [2.4, 4.92, 28.02], [4.74, 3.61, 1.32], [5.85, 0.76, 1.96], [8.36, 1.86, 27.32], [7.16, 4.92, 28.02], [2.35, 4.87, 2.14], [3.52, 1.89, 2.77], [0.05, 5.92, 3.02], [1.17, 3.07, 3.52], [1.14, 0.72, 4.5], [1.18, 5.32, 5.14], [3.6, 1.81, 5.28], [3.61, 6.43, 5.86], [3.56, 4.12, 6.87], [-0.04, 1.2, 7.45], [1.25, 5.22, 7.65], [2.43, 2.31, 8.2], [2.37, -0.0, 9.21], [2.38, 4.63, 9.84], [0.11, 1.09, 9.97], [0.06, 5.74, 10.64], [0.07, 3.45, 11.54], [1.28, 0.49, 12.19], [2.59, 4.42, 12.47], [3.82, 1.53, 12.62], [2.54, 6.61, 13.76], [3.44, 1.54, 14.86], [1.06, 4.96, 14.84], [1.23, 0.29, 15.1], [1.18, 2.7, 16.32], [0.02, 5.65, 16.97], [3.52, 1.62, 17.24], [2.35, 4.48, 17.7], [2.42, 6.82, 18.72], [2.37, 2.22, 19.35], [-0.03, 5.73, 19.49], [-0.04, 1.11, 20.07], [0.02, 3.42, 21.07], [3.61, 6.33, 21.66], [2.34, 2.33, 21.85], [1.16, 5.22, 22.41], [1.25, 7.52, 23.42], [1.22, 2.9, 24.05], [3.55, 6.45, 24.18], [3.53, 1.8, 24.77], [3.61, 4.07, 25.82], [2.39, 7.06, 26.36], [7.11, 4.87, 2.14], [8.28, 1.9, 2.77], [4.8, 5.92, 3.02], [5.93, 3.07, 3.52], [5.9, 0.71, 4.51], [5.94, 5.32, 5.14], [8.35, 1.81, 5.28], [8.37, 6.43, 5.87], [8.32, 4.12, 6.87], [4.72, 1.2, 7.46], [6.01, 5.22, 7.64], [7.19, 2.31, 8.21], [7.06, 0.0, 9.21], [7.18, 4.6, 9.82], [4.82, 1.06, 9.98], [4.83, 5.74, 10.54], [4.75, 3.47, 11.59], [5.98, 0.21, 12.28], [7.18, 4.42, 12.44], [8.49, 1.58, 12.62], [8.15, 6.15, 13.86], [8.28, 1.49, 14.87], [5.99, 4.81, 15.07], [5.87, 0.41, 15.24], [5.94, 2.67, 16.36], [4.74, 5.64, 17.0], [8.26, 1.61, 17.24], [7.12, 4.49, 17.72], [7.17, 6.83, 18.71], [7.13, 2.22, 19.36], [4.73, 5.74, 19.49], [4.71, 1.11, 20.08], [4.78, 3.42, 21.08], [8.37, 6.33, 21.66], [7.1, 2.32, 21.86], [5.92, 5.22, 22.42], [6.0, 7.53, 23.42], [5.98, 2.9, 24.05], [8.31, 6.44, 24.19], [8.29, 1.8, 24.77], [8.36, 4.06, 25.82], [7.15, 7.06, 26.36], [2.4, 7.05, 3.68], [3.54, 4.16, 4.32], [1.2, 2.95, 6.07], [2.37, 0.05, 6.65], [3.6, 6.37, 8.41], [0.02, 3.46, 9.02], [2.41, 2.27, 10.73], [1.21, 2.64, 13.74], [3.51, 4.0, 15.44], [2.41, 6.77, 16.19], [1.16, 0.49, 17.88], [0.01, 3.38, 18.51], [2.37, 4.59, 20.27], [1.2, 7.48, 20.87], [-0.01, 1.17, 22.62], [3.57, 4.08, 23.24], [1.23, 5.26, 24.96], [1.18, 0.7, 25.58], [7.15, 7.05, 3.68], [8.3, 4.16, 4.32], [5.96, 2.95, 6.07], [7.13, 0.06, 6.66], [8.37, 6.36, 8.43], [4.78, 3.46, 9.02], [7.12, 2.24, 10.75], [7.18, 6.8, 11.42], [4.85, 5.69, 13.07], [6.02, 2.58, 13.72], [8.34, 3.92, 15.54], [7.16, 6.8, 16.15], [5.91, 0.49, 17.91], [4.77, 3.38, 18.54], [7.13, 4.59, 20.28], [5.97, 7.48, 20.87], [4.75, 1.16, 22.63], [8.33, 4.07, 23.24], [5.98, 5.26, 24.96], [5.94, 0.7, 25.58], [2.46, 6.86, 11.32]], "top_of_the_easiest_route_A": [[0.09, 6.03, 0.62], [2.33, 2.71, 0.8], [2.41, 7.12, 0.99], [1.09, 3.11, 26.73], [-0.12, 5.99, 26.88], [1.19, 0.91, 28.02], [4.85, 6.03, 0.62], [7.09, 2.71, 0.8], [7.17, 7.12, 0.99], [5.85, 3.11, 26.73], [4.64, 5.99, 26.88], [5.94, 0.91, 28.02], [-0.02, 3.61, 1.32], [1.09, 0.76, 1.96], [3.6, 1.86, 27.32], [2.4, 4.92, 28.02], [4.74, 3.61, 1.32], [5.85, 0.76, 1.96], [8.36, 1.86, 27.32], [7.16, 4.92, 28.02], [2.35, 4.87, 2.13], [3.52, 1.89, 2.76], [0.04, 5.92, 3.02], [1.16, 3.08, 3.51], [1.13, 0.72, 4.5], [1.17, 5.33, 5.13], [3.57, 1.81, 5.27], [3.6, 6.43, 5.84], [3.52, 4.12, 6.84], [-0.06, 1.2, 7.42], [1.22, 5.23, 7.63], [2.41, 2.3, 8.18], [2.34, -0.01, 9.18], [2.37, 4.63, 9.81], [-0.0, 1.12, 9.91], [0.08, 5.75, 10.67], [0.03, 3.42, 11.5], [1.09, 0.41, 12.02], [2.15, 4.47, 12.37], [3.7, 1.56, 12.69], [3.62, 6.0, 13.67], [3.91, 1.56, 14.97], [1.06, 4.96, 14.72], [1.0, 0.42, 15.48], [1.27, 2.71, 16.33], [0.11, 5.58, 16.99], [3.55, 1.58, 17.32], [2.42, 4.48, 17.73], [2.48, 6.79, 18.73], [2.42, 2.22, 19.4], [0.02, 5.7, 19.51], [-0.01, 1.09, 20.11], [0.06, 3.41, 21.1], [3.65, 6.32, 21.69], [2.37, 2.31, 21.89], [1.2, 5.2, 22.43], [1.27, 7.51, 23.43], [1.24, 2.9, 24.06], [3.57, 6.43, 24.2], [3.55, 1.8, 24.78], [3.61, 4.06, 25.83], [2.4, 7.06, 26.37], [7.1, 4.87, 2.14], [8.28, 1.9, 2.76], [4.8, 5.92, 3.02], [5.92, 3.08, 3.52], [5.88, 0.71, 4.5], [5.92, 5.33, 5.14], [8.32, 1.81, 5.27], [8.36, 6.43, 5.86], [8.28, 4.12, 6.86], [4.69, 1.18, 7.43], [6.0, 5.22, 7.66], [7.15, 2.31, 8.2], [7.08, -0.02, 9.21], [7.1, 4.63, 9.95], [4.81, 1.06, 9.93], [4.79, 5.72, 10.48], [4.76, 3.23, 11.44], [5.87, 0.27, 12.19], [6.17, 7.22, 13.91], [8.49, 1.71, 12.68], [8.29, 5.83, 13.87], [8.25, 1.43, 14.9], [6.08, 4.81, 15.08], [6.05, 0.16, 15.11], [6.05, 2.64, 16.39], [4.84, 5.63, 17.01], [8.32, 1.55, 17.28], [7.17, 4.49, 17.77], [7.24, 6.8, 18.77], [7.18, 2.2, 19.38], [4.78, 5.72, 19.53], [4.77, 1.09, 20.1], [4.81, 3.41, 21.1], [8.41, 6.32, 21.68], [7.13, 2.3, 21.88], [5.96, 5.21, 22.44], [6.03, 7.52, 23.44], [6.0, 2.9, 24.06], [8.33, 6.43, 24.2], [8.31, 1.8, 24.78], [8.37, 4.06, 25.83], [7.16, 7.06, 26.37], [2.38, 7.06, 3.67], [3.53, 4.16, 4.31], [1.17, 2.96, 6.05], [2.34, 0.05, 6.63], [3.58, 6.37, 8.4], [-0.02, 3.48, 9.0], [2.38, 2.26, 10.72], [2.43, 6.86, 11.38], [1.28, 2.49, 13.72], [3.6, 3.96, 15.5], [2.48, 6.68, 16.12], [1.23, 0.47, 17.99], [0.06, 3.35, 18.54], [2.42, 4.57, 20.29], [1.25, 7.46, 20.88], [0.02, 1.15, 22.65], [3.6, 4.07, 23.26], [1.24, 5.25, 24.97], [1.2, 0.7, 25.58], [7.14, 7.05, 3.67], [8.29, 4.16, 4.32], [5.93, 2.95, 6.06], [7.11, 0.06, 6.65], [8.34, 6.34, 8.44], [4.75, 3.44, 8.94], [7.11, 2.24, 10.73], [7.2, 6.89, 11.36], [6.03, 2.47, 13.73], [8.39, 3.84, 15.63], [7.28, 6.79, 16.22], [5.97, 0.45, 17.92], [4.82, 3.38, 18.56], [7.18, 4.57, 20.31], [6.01, 7.48, 20.9], [4.78, 1.15, 22.64], [8.36, 4.07, 23.25], [6.0, 5.25, 24.97], [5.96, 0.7, 25.58], [5.9, 5.0, 12.65]]}, "notes_on_the_results": {"doubts": ["For W in place of Ti, with one Ti vacancy, at the boundary: in this narrow cell it can travel through its periodic image, by a closed row of displaced atoms or by leaving a part of itself behind, which is no lone defect's route. Such forms, and the hops whose proposed paths do so, were set aside. ", "For W in place of Ti, with one Ti vacancy, at the boundary: its route along [1-10] passes a form with an atom on another element's site, and such routes weren't sought systematically.", "For W in place of Ti, with one Ti vacancy, at the boundary: its route along the normal to [1-10] passes a form with an atom on another element's site, and such routes weren't sought systematically.", "For W in place of Ti, with one Ti vacancy, at the boundary: its highest hop along the normal to [1-10] moves 7 atoms at once, by 8.9 Å in all, in a cell only 8.3 Å wide, so its barrier may depend on that width.", "For W in place of Ti, with one Ti vacancy, in the perfect crystal: its route in any direction passes a form with an atom on another element's site, and such routes weren't sought systematically."]}, "run_times": ["search for forms and paths on the learned potential PET-MAD, 5 runs (95 to 143 atoms): 31 to 6,985 s each on 16 vCPUs (AMD EPYC, AMD EPYC 9755).", "r²SCAN relaxations of forms, paths and saddles in the DFT code, 47 runs (95 to 143 atoms): 14 to 333 s each on one H100.", "force constants on the learned potential PET-MAD, from which DFT's optimiser starts, 39 runs (95 to 143 atoms): 29 to 462 s each on 8 vCPUs (AMD EPYC, AMD EPYC 9755, Intel Xeon).", "search for forms and paths on the learned potential PET-MAD, 44 runs (95 to 143 atoms): 1 to 2,719 s each on 8 vCPUs (AMD EPYC, AMD EPYC 9755, Intel Xeon).", "r²SCAN single point, with a search for lower electronic states, in the DFT code, 9 runs (143 atoms): 28 to 34 s each on one H100.", "PBEsol stresses of the perfect crystal, for its lattice, in the DFT code (6 atoms): 76 s on 16 vCPUs (AMD EPYC).", "PBEsol single point, with a search for lower electronic states, in the DFT code, 5 runs (143 to 144 atoms): 19 to 25 s each on one H100.", "RPBE stresses of the perfect crystal, for its lattice, in the DFT code (6 atoms): 59 s on 16 vCPUs (AMD EPYC).", "RPBE single point, with a search for lower electronic states, in the DFT code, 5 runs (143 to 144 atoms): 17 to 30 s each on one H100.", "r²SCAN single point, with a search for lower electronic states, in the DFT code (144 atoms): 26 s on one H200.", "r²SCAN relaxations of forms, paths and saddles in the DFT code, 6 runs (95 atoms): 208 to 913 s each on 8 vCPUs (AMD EPYC 9755).", "r²SCAN single point, with a search for lower electronic states, in the DFT code, 8 runs (95 to 96 atoms): 278 to 661 s each on 8 vCPUs (AMD EPYC, AMD EPYC 9755).", "PBEsol single point, with a search for lower electronic states, in the DFT code, 3 runs (95 to 96 atoms): 115 to 237 s each on 8 vCPUs (AMD EPYC, AMD EPYC 9755).", "RPBE single point, with a search for lower electronic states, in the DFT code, 3 runs (95 to 96 atoms): 99 to 228 s each on 8 vCPUs (AMD EPYC, AMD EPYC 9755)."]}